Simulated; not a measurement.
{"molecule": "NiMe", "what": "The cross section and rate for the ionisation of methylnickel by electrons, with its polarisability, in the gas", "formula": "CH3Ni", "ligands": {"Me": "methyl"}, "about": "Each species is calculated as one molecule in vacuum, in its lowest form found. Molecules are chosen to fill series, and some have never been made.", "series": ["The ions of MMe, in the gas", "The ions of NiX, in the gas"], "method": {"structure": "The lowest form found of the neutral, a doublet, from starts that the learned potential OrbMol-v2 proposed. It was relaxed in ωB97X-D3(BJ), in PySCF.", "cross_section": "The binary-encounter-Bethe (BEB) model of Kim and Rudd (Phys. Rev. A 50, 3954), a formula with no fitted constant, on the binding and kinetic energies of Hartree–Fock orbitals from PySCF 2.15.1. Those are in def2-TZVP. The level with the largest share (26%) of the orbital that ωB97X-D3(BJ)'s ion lacks is moved to ωB97M-V's vertical ionisation energy, as is any that lies above that, and the others keep Hartree–Fock's energies, which are often too deep. The rates depend strongly on those levels, so they're rougher than the peak. It's the total over all the ions that a collision gives, but leaves out excitation followed by autoionisation. Orbitals of like energies are listed together. Atoms beyond Ne have that basis uncontracted, and SBKJC core potentials, after Huo and Kim (Chem. Phys. Lett. 319, 576). Ionisation from those cores is left out.", "on_G₀W₀'s_levels": "The same sum, on ωB97X-D3(BJ)'s orbitals in that basis, with their binding energies from PySCF's G₀W₀ (density-fitted, by analytic continuation), and with no level moved. Each estimates a band of the photoelectron spectrum, without spin–orbit coupling, though beyond about 20 eV a real band often breaks up into satellites. Levels that DFT puts deeper than 40 eV only keep DFT's energies, and are marked so. A level's make-up is Löwdin's, in the free atoms' orbitals. Each spin has levels of its own, which only roughly stand for the ion's multiplets.", "dipole_and_polarisability": "ωB97M-V without its VV10 term, in PySCF, with all electrons in x2c-TZVPPall and diffuse functions. The polarisability is the electronic part alone, from the dipole in small static fields."}, "checks_against_measurements": ["On 1 measured peak cross section of a transition metal's compound, BEB on Hartree–Fock's levels is off by 0.30 Å² (2.0%), but that is too few to judge. BEB on G₀W₀'s levels is off by 9.7%.", "The rates, and the cross sections away from the peak, aren't checked.", "On 23 measured first photoelectron bands of transition metals' compounds (mostly closed shells), G₀W₀ is off by a mean of 0.25 eV (2.6%) and at most 0.7 eV, which passes the limit of 5% that was set beforehand. Their deeper levels aren't checked.", "On 16 measured polarisabilities (of hydrides, halides, three metallocenes and OsO4), ωB97M-V is off by a mean of 0.31 Å³ (3.6%), which passes the limit of 6% that was set beforehand, as do its trends. It had no case like this one, so this counts as unchecked."], "doubts": ["Some of these results are doubtful; see the notes after them."], "vertical_ionisation_energy_eV": {"ωB97M-V": 8.11, "PBE0-D3(BJ)": 7.97, "r²SCAN-D4": 8.03, "B2GP-PLYP-D3(BJ)": 7.66, "CCSD(T)": 8.12}, "Hartree–Fock_orbitals_[binding_eV,kinetic_eV,electrons]": [[7.0, 16.5, 1, "moved to the ionisation energy"], [9.9, 27.6, 1], [11.9, 32.8, 1], [14.3, 32.9, 2], [14.3, 45.8, 2], [17.3, 225.5, 3], [19.3, 243.9, 3], [20.2, 235.4, 1], [20.7, 251.8, 1], [24.4, 41.2, 1], [24.9, 34.0, 1], [86.3, 125.8, 3], [93.3, 127.6, 3], [133.0, 66.3, 1], [138.8, 66.9, 1], [304.3, 435.9, 2]], "BEB_cross_section_Å²": {"10 eV": 0.31, "12 eV": 0.756, "15 eV": 1.5, "20 eV": 2.83, "30 eV": 4.62, "50 eV": 6.0, "70 eV": 6.27, "100 eV": 6.11, "200 eV": 5.05, "500 eV": 3.19, "1000 eV": 2.03}, "its_peak": {"eV": 72, "Å²": 6.27}, "BEB_rate_coefficient_for_Maxwellian_electrons_m³_per_s": {"kT = 2 eV": {"with_the_methods'_highest_and_lowest_ionisation_energies": [5e-16]}, "kT = 3 eV": {"with_the_methods'_highest_and_lowest_ionisation_energies": [2.7e-15]}, "kT = 5 eV": {"with_the_methods'_highest_and_lowest_ionisation_energies": [1.1e-14, 1.3e-14]}, "kT = 10 eV": {"with_the_methods'_highest_and_lowest_ionisation_energies": [5.3e-14]}}, "on_G₀W₀'s_levels": {"G₀W₀_levels_[binding_eV,kinetic_eV,electrons,make-up]": [[7.6, 106.3, 1, "43% Ni 4s, 43% Ni 3d"], [8.3, 79.3, 1, "36% Ni 4s, 35% C 2p"], [8.9, 221.6, 2, "94% Ni 3d"], [9.9, 225.9, 3, "94% Ni 3d"], [10.0, 95.6, 1, "53% C 2p, 37% Ni 3d"], [10.6, 153.1, 1, "64% Ni 3d, 31% C 2p"], [10.6, 237.5, 1, "100% Ni 3d"], [11.5, 241.4, 1, "99% Ni 3d"], [13.4, 33.3, 2, "56% C 2p, 36% H 1s"], [13.4, 38.6, 2, "55% C 2p, 35% H 1s"], [21.2, 34.9, 2, "53% C 2s, 42% H 1s"], [72.5, 125.0, 4, "100% Ni 3p", "DFT's"], [74.6, 125.9, 2, "100% Ni 3p", "DFT's"], [114.1, 66.0, 2, "99% Ni 3s", "DFT's"], [278.6, 435.6, 2, "99% C 1s", "DFT's"]], "BEB_cross_section_Å²": {"8 eV": 0.0204, "10 eV": 0.261, "12 eV": 0.745, "15 eV": 1.66, "20 eV": 3.18, "30 eV": 5.28, "50 eV": 7.11, "70 eV": 7.67, "100 eV": 7.78, "200 eV": 6.84, "500 eV": 4.54, "1000 eV": 2.92}, "its_peak": {"eV": 90, "Å²": 7.79}, "BEB_rate_coefficient_for_Maxwellian_electrons_m³_per_s": {"kT = 3 eV": 2.4e-15, "kT = 5 eV": 1.3e-14, "kT = 10 eV": 5.7e-14}}, "in_ωB97M-V": {"dipole_moment_D": 2.0, "mean_polarisability_Å³": 7.68}, "atoms_in_ωB97X-D3(BJ)_Å": "Ni 0.000 0.000 0.000; C 0.767 -0.499 1.675; H 0.849 -1.588 1.733; H 1.763 -0.058 1.774; H 0.134 -0.143 2.492", "notes_on_the_results": {"doubts": ["Hartree–Fock's electronic state is only partly like DFT's, so the sum on its levels is rougher than usual.", "In the reference determinant of B2GP-PLYP-D3(BJ), NiMe is a mixture of spins (⟨S²⟩ is 1.45, against 0.75 for a pure doublet), which makes B2GP-PLYP-D3(BJ) less sure."]}, "run_times": ["ωB97X-D3(BJ) relaxations of a neutral species, with its vibrations, and its single points in four functionals and with spin–orbit coupling, and its ions at that structure, its Hartree–Fock orbitals and its dipole in small fields, in PySCF (5 atoms): 477 s on 4 vCPUs (AMD EPYC).", "ωB97X-D3(BJ) single points of a neutral and its cation, with the neutral's Hartree–Fock orbitals and G0W0 levels, in PySCF (5 atoms): 114 s on 4 vCPUs (Intel Xeon)."]}